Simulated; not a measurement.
{"formula": "MgAlF5", "space_group": "Immm", "property": "elastic stiffness", "method": {"name": "r²SCAN, from the stresses under strains of about 1% with the atoms relaxed, at 0 K", "program": "dft", "known_error": "In our tests of r²SCAN on semiconductors and insulators without moments, the bulk modulus was typically 6% from the measured one (167 crystals), and the shear modulus 4%, mostly too high (57)."}, "notes": ["The constants are the independent ones, in Voigt's notation, with x along a and y in the plane of a and b.", "The first three moduli are a polycrystal's, as Hill's means of Reuss's and Voigt's bounds, and they give the sound speeds and the Debye temperature. The hydrostatic bulk modulus is a single crystal's, in the limit of zero pressure. The minimum conductivity is Cahill's estimate of what vibrations alone would carry in the same solid fully disordered, at high temperature, and isn't the crystal's.", "An elastically stable crystal can still have unstable vibrations.", "The remaining notes are on the crystal's structure and ground state.", "The gap of a halide in r²SCAN is typically 25 to 35% too narrow, by our tests."], "caution": "Some of these results are doubtful; see the notes after them.", "structure": {"cell": {"a": 3.515, "b": 6.126, "c": 7.347}, "sites": [["Mg", "2a", 0, 0, 0], ["Al", "2c", 0.5, 0.5, 0], ["F", "2d", 0.5, 0, 0.5], ["F", "4h", 0, 0.2979, 0.5], ["F", "4i", 0, 0, 0.2575]], "relaxed_in": "r²SCAN", "starting_structure": "a calculated one, made by putting other elements into a structure from the Materials Project or the Crystallography Open Database and relaxing it with the learned potential PET-OMat"}, "values": {"bulk_modulus_GPa": 110, "shear_modulus_GPa": 51.5, "young_modulus_GPa": 134, "poisson_ratio": 0.3, "elastically_stable": true, "elastic_constants_GPa": {"C11": 258, "C12": 57.1, "C13": 32.9, "C22": 180, "C23": 23.2, "C33": 347, "C44": 17.3, "C55": 43.8, "C66": 35.9}, "density_g_per_cm3": 3.07, "hydrostatic_bulk_modulus_GPa": 107, "bulk_modulus_bounds_GPa": [107, 112], "shear_modulus_bounds_GPa": [38.9, 64.2], "universal_anisotropy_index": 3.3, "bulk_over_shear_modulus": 2.13, "young_moduli_along_x_y_z_GPa": [238, 166, 342], "linear_compressibilities_along_x_y_z_per_TPa": [2.59, 4.44, 2.34], "longitudinal_sound_speed_km_per_s": 7.62, "transverse_sound_speed_km_per_s": 4.1, "mean_sound_speed_km_per_s": 4.57, "debye_temperature_K": 607, "minimum_lattice_thermal_conductivity_W_per_m_K": 1.7}, "ground_state": {"method": "r²SCAN", "program": "dft", "energy_above_hull_meV_per_atom": 46, "magnetic_order": "none"}, "notes_on_the_results": {"notes": ["The crystal is so anisotropic that its polycrystal's shear modulus, and what follows from that, is only a rough guide.", "The remaining notes are on the crystal's structure and ground state.", "Another structure of this formula, one built by analogy in space group C2/c, lies 9 meV per atom below the crystal."]}, "run_times": {"this_property": ["r²SCAN relaxation in a fixed cell for the elastic constants, 7 runs (7 atoms, 256 k-points): from 9 s (2 steps) to 42 s (4 steps) on 4 vCPUs (Intel Xeon), summing to 3.2 min."]}}